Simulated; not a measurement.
{"formula": "CuVO3", "space_group": "R-3", "property": "relaxed structure and formation energy", "method": {"name": "r²SCAN", "program": "dft", "known_error": "On oxides and halides in our tests, it missed measured formation enthalpies by 0.07 eV per atom and volumes by 1% on average. Its competing phases and elements may have used one too. Put on one zero, their energies agreed within 0.13 meV per atom in nine of ten, but about one magnetic run in fifty ended in another state."}, "notes": ["A learned potential took the relaxation's first steps, and DFT finished it. No distortion of lower symmetry was looked for, except any that an order of spins or orbitals brings, so the crystal may be unstable against one.", "The hull is built from a list of measured and predicted phases of these elements, in the same method. Most of those were relaxed by a learned potential and then loosely by DFT, which in a few left the potential's cell as it was.", "In our tests the cohesive energies of 22 transition metals missed by 0.4 eV per atom on average, and a compound carries its elements' errors in proportion.", "The formation energy is relative to fcc Cu, bcc V and O₂ molecules.", "r²SCAN binds monovalent Cu in oxides too weakly against divalent Cu and the metal, by about 0.1 eV for each Cu atom in our test against measurement. So it makes Cu₂O unstable against CuO and Cu, though the real one is stable.", "r²SCAN puts Cu's and Ag's filled d levels too high, so such a compound's gap is typically 0.8 to 1.5 eV too narrow, and can close."], "caution": "Some of these results are doubtful; see the notes after them.", "values": {"formation_energy_eV_per_atom": -1.917, "energy_above_hull_meV_per_atom": 0, "cohesive_energy_eV_per_atom": 5.33, "band_gap_eV": 0.71, "gap_is_direct": false, "least_direct_gap_eV": 0.75, "density_g_per_cm3": 5.47, "volume_Å3_per_atom": 9.86, "magnetic_order": "none", "dimensions_of_bonding": 3, "is_polar": false, "nearest_neighbours_Å": {"V–O": 1.77, "Cu–O": 2.02}, "neighbours": {"Cu": "6 O (3 at 2.02 and 3 at 2.24 Å) [CuO₆ octahedron, uneven bonds, angles 73 to 101°]", "V": "6 O (3 at 1.77 and 3 at 2.07 Å) [VO₆ octahedron, uneven bonds, angles 80 to 103°]", "O": "2 V at 1.77 and 2.07 Å and 2 Cu at 2.02 and 2.24 Å"}, "shortest_distances_of_other_pairs_Å": {"V–V": 2.91, "Cu–Cu": 2.93, "Cu–V": 3.0}, "lowest_mixture_of_other_formulas": [{"formula": "Cu2V2O7", "space_group": "C2/c", "share_of_atoms": 0.688, "formation_energy_eV_per_atom": -1.888, "structure_is_from": "the Materials Project"}, {"formula": "V6O13", "space_group": "C2/m", "share_of_atoms": 0.237, "formation_energy_eV_per_atom": -2.591, "structure_is_from": "the Materials Project"}, {"formula": "Cu", "share_of_atoms": 0.075}], "energy_above_that_mixture_meV_per_atom": -4}, "structure": {"cell": {"a": 4.929, "c": 14.059}, "sites": [["Cu", "6c", 0, 0, 0.1415], ["V", "6c", 0, 0, 0.3552], ["O", "18f", 0.0078, 0.37, 0.9237]], "relaxed_in": "r²SCAN", "before_relaxation": {"source": "a calculated one from the Materials Project", "space_group": "R-3", "cell": {"a": 5, "c": 14.261}, "sites": [["Cu", "6c", 0, 0, 0.1404], ["V", "6c", 0, 0, 0.3528], ["O", "18f", 0.0097, 0.3702, 0.9239]]}}, "notes_on_the_results": {"notes": ["Through its 6 O, Cu shares a face with 1 V, edges with 3 Cu, and corners with 9 V. Through its 6 O, V shares a face with 1 Cu, edges with 3 V, and corners with 9 Cu.", "Another structure of this formula, one from the Materials Project in space group Cm, lies 49 meV per atom above the crystal.", "Not all of this formula's structures in our list were calculated, and another may lie nearer to the crystal in energy than the one that is 49 meV per atom higher.", "The relaxed crystal is itself among the listed phases, one from the Materials Project, and the Materials Project or the COD lists a sample in its space group.", "No lower state came from starting with parallel or opposed spins.", "The band gap is indirect, from a point near k = (0.03, 0, 0.48) to a point near k = (0.54, 0.01, 0.01). The least direct gap lies at a point near k = (0.57, −0.55, 0.16). Here k is in the reciprocal axes of the conventional cell."]}, "run_times": {"relaxation_and_ground_state": ["r²SCAN single point, 6 runs (10 atoms): from 5 s (5×5×5 k-mesh, light settings) to 11 s (98 k-points, spin-polarised) on 4 vCPUs (AMD EPYC), summing to 51 s.", "r²SCAN relaxation (10 atoms, 200 k-points, 7 steps): 13 s on 4 vCPUs (AMD EPYC).", "r²SCAN single point with band energies (10 atoms, 245 k-points, bands at 248 k-points): 7 s on 16 vCPUs (AMD EPYC).", "r²SCAN single point with band energies, 2 runs (10 atoms, 245 k-points): 6 s (bands at 15 k-points) and 11 s (bands at 23 k-points) on 4 vCPUs (AMD EPYC).", "Together these used 7.3 vCPU-minutes."]}}